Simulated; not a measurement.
{"formula": "La2RuRh3As4", "space_group": "P-4m2", "property": "surface energy and work function", "of": {"face": "(0 0 1)", "terminations": ["La, with Rh at 1.23 Å beneath it as cut", "As, with RuRh at 1.31 Å beneath it as cut"]}, "method": {"name": "r²SCAN on a slab", "program": "dft", "known_error": "In our r²SCAN tests, work functions were 0.2 eV too low on average and up to 0.7 (37 faces of 16 crystals), and five elements' mean surface energies within 21% of measurement; compounds' are untested."}, "notes": ["The surface stress is rough: in our test on one face of a metal, it went from 0.8 to 1.9 N/m with the mesh and the thickness.", "The cut breaks 21.4 La–As (3.30 Å), 10.7 La–Rh (3.35 Å), 10.7 La–Ru (3.35 Å) and 5.4 Rh–As (2.49 Å) bonds per nm², for the two new faces together.", "The slab's two sides differ, so its energy and stress are their means, and any pair of numbers is in the order of the terminations.", "The slab is bare and stoichiometric. A learned potential (PET-OMat) chose its cut and starting positions, from which r²SCAN relaxed it, with its middle held. A reconstruction may have been missed, and no other thickness was tried."], "values": {"mean_surface_energy_J_per_m2": 1.42, "work_function_eV": [2.42, 4.61], "mean_tensile_surface_stress_averaged_over_directions_N_per_m": 0.7, "outer_atoms_move_out_from_slab_middle_A": [{"La": -0.14}, {"As": -0.2}]}, "structure": {"cell": {"a": 4.32, "c": 9.921}, "sites": [["La", "2g", 0, 0.5, 0.258], ["Ru", "1a", 0, 0, 0], ["Rh", "1b", 0.5, 0.5, 0], ["Rh", "2g", 0, 0.5, 0.6175], ["As", "1c", 0.5, 0.5, 0.5], ["As", "1d", 0, 0, 0.5], ["As", "2g", 0, 0.5, 0.8681]], "relaxed_in": "r²SCAN", "starting_structure": "a calculated one from the Alexandria database", "slab": {"atoms": 20, "thickness_A": 19.8, "surface_cell": {"a": 4.32, "b": 4.32, "gamma": 90.0}}}, "ground_state": {"method": "r²SCAN", "program": "dft", "energy_above_hull_meV_per_atom": 0, "magnetic_order": "none"}, "notes_on_the_results": {"notes": ["Another cut of this face gives 1.45 J/m², as the mean of its two sides."]}, "run_times": {"this_property": ["The learned potential PET-OMat, first guess at the structure, which DFT may not use (10 atoms): 11 s on 4 vCPUs (Intel Xeon).", "The learned potential PET-OMat, screening and relaxations of candidate slabs, 3 runs (at most 112 atoms): from 26 s (1 face) to 4.5 min (13 faces) on 16 vCPUs (AMD EPYC), summing to 6.3 min.", "r²SCAN relaxation in a fixed cell, 4 runs (cell with vacuum): from 48 s (40 atoms, 36 k-points, 5 steps) to 4.8 min (40 atoms, 24 k-points, 9 steps) on 16 vCPUs (Intel Xeon), summing to 8.0 min.", "r²SCAN single point, 8 runs: from 31 s (10 atoms, 1,183 k-points) to 2.0 min (30 atoms, 78 k-points, cell with vacuum) on 16 vCPUs (Intel Xeon), summing to 10 min.", "Together these used 6.5 vCPU-hours.", "These runs were for 4 cuts of its faces together."]}}